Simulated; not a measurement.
{"formula": "C12H14CuN4O5", "space_group": "C2", "property": "orbital make-up of the electronic states", "method": {"name": "r²SCAN+rVV10, with Löwdin's projections of the states", "program": "our DFT code", "known_error": "In our tests on 61 crystals, our DFT code and VASP agreed within 0.05 eV on a centre and 1 point on a share nine times in ten, but another choice of orbitals often changes a share by 10 to 60% of itself, and typically moves a centre by 0.1 eV, or by 0.3 for an early metal's d and 0.7 for a metal's p."}, "notes": ["Our DFT code projects the states on free atoms' orbitals, made orthogonal by Löwdin's method, and our own script averages over energy, so counts and shares are approximate.", "A shell's centre is the mean energy of the middle 80% of its filled states, over all its element's atoms, and its marks are the means around their 10% and 90% points. Its count includes its share of the bonds, so a formally empty shell has one too.", "Energies are from the valence-band top, and states are counted down to −12 eV. A shell may have gaps between its marks, so its centre is a mean and needn't be a level. Weight in a distant band can pull a mark far out, and the centre too.", "The shares of the highest filled and the lowest empty state are means over any states that are degenerate with them. Those within 0.3 eV can differ, since a flatter band nearby can outweigh that state.", "The rest of the states lies in shells that aren't named, such as most elements' outer s, or in no orbital, as between the atoms. Most metals' empty p shells aren't projected on, so their neighbours' counts and shares take in part of that weight.", "The remaining notes are on the crystal's structure and ground state.", "r²SCAN binds monovalent Cu in oxides too weakly against divalent Cu and the metal, by about 0.1 eV for each Cu atom in our test against measurement. So it makes Cu₂O unstable against CuO and Cu, though the real one is stable.", "Without a U, the gap in r²SCAN+rVV10 of a compound with moments on an open d shell can be several times too narrow.", "r²SCAN+rVV10 can choose the wrong magnetic order, or give one to a crystal that really has none."], "caution": "Some of these results are doubtful; see the notes after them.", "values": {"filled_shells": {"Cu 3d": {"electrons_per_atom": 9.3, "centre_eV": -1.94, "lower_mark_eV": -4.4, "upper_mark_eV": -0.6}, "C 2p": {"electrons_per_atom": 2.6, "centre_eV": -5.5, "lower_mark_eV": -10.2, "upper_mark_eV": -1.4}, "O 2p": {"electrons_per_atom": 4.8, "centre_eV": -4.21, "lower_mark_eV": -8.1, "upper_mark_eV": -1.5}, "N 2p": {"electrons_per_atom": 3.9, "centre_eV": -5.15, "lower_mark_eV": -9.9, "upper_mark_eV": -0.3}, "H 1s": {"electrons_per_atom": 0.6, "centre_eV": -6.76, "lower_mark_eV": -10.3, "upper_mark_eV": -3.6}}, "shares_within_0.3_eV_of_the_valence_band_top_percent": {"N 2p": 47, "C 2p": 28, "Cu 3d": 11, "O 2p": 10, "H 1s": 1, "the rest": 4}, "shares_within_0.3_eV_of_the_conduction_band_bottom_percent": {"Cu 3d": 59, "O 2p": 16, "N 2p": 12, "C 2p": 3, "H 1s": 1, "the rest": 9}, "shares_of_the_highest_filled_state_percent": {"O 2p": 28, "N 2p": 27, "Cu 3d": 23, "C 2p": 12, "H 1s": 2, "the rest": 9}, "shares_of_the_lowest_empty_state_percent": {"Cu 3d": 59, "O 2p": 16, "N 2p": 12, "C 2p": 3, "H 1s": 1, "the rest": 9}}, "structure": {"cell": {"a": 16.596, "b": 6.108, "c": 6.791, "beta": 107.47}, "sites": [["Cu", "2a", 0, 0.0114, 0], ["C", "4c", 0.0052, 0.8362, 0.3897], ["C", "4c", 0.1588, 0.7835, 0.0741], ["C", "4c", 0.1732, 0.1149, 0.2432], ["C", "4c", 0.2029, 0.3912, 0.7129], ["C", "4c", 0.2416, 0.5832, 0.6679], ["C", "4c", 0.2432, 0.7377, 0.156], ["O", "2a", 0, 0.3767, 0], ["O", "4c", 0.0122, 0.012, 0.7129], ["O", "4c", 0.0286, 0.6616, 0.3305], ["N", "4c", 0.1197, 0.3572, 0.6368], ["N", "4c", 0.1228, 0.9699, 0.1138], ["H", "4c", 0.0082, 0.4734, 0.1185], ["H", "4c", 0.0826, 0.4661, 0.5364], ["H", "4c", 0.0916, 0.2222, 0.673], ["H", "4c", 0.1171, 0.6672, 0.972], ["H", "4c", 0.1427, 0.2625, 0.2731], ["H", "4c", 0.2042, 0.7073, 0.5667], ["H", "4c", 0.2319, 0.0846, 0.8814]], "relaxed_in": "r²SCAN+rVV10", "starting_structure": "a measured one from the Crystallography Open Database"}, "ground_state": {"method": "r²SCAN+rVV10", "program": "our DFT code", "energy_above_hull_meV_per_atom": 169, "magnetic_order": "antiferromagnetic"}, "notes_on_the_results": {"notes": ["What a shell has below the lowest energy that is counted, as in the 2s bands of N, O and F, is left out, so its count can be short. That limit may run through a band here, so the marks and centres of C 2p and H 1s may depend on it."]}, "run_times": {"this_property": ["Our DFT code, r²SCAN+rVV10 single point with density of states (72 atoms, 75 k-points, 500-point k-mesh for the density of states, spin-polarised): 7.5 min on 16 vCPUs (AMD EPYC)."]}}